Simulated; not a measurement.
{"formula": "Zn2GeSiN4", "space_group": "P2_1", "property": "point defect", "of": {"defect": "Ge on Si's site"}, "method": {"name": "r²SCAN supercell at one k-point, searched from several starting structures in PBEsol, corrected for its size, and set against HSE06's band edges", "program": "VASP 6.6.1, with our DFT code for the band edges and the permittivity, and pydefect 0.10.1 for the correction"}, "notes": ["Charges from +2 to −2 were calculated, in a supercell of 64 atoms whose images lie 9.7 Å apart. There, at one mean-value k-point, away from Γ, VASP relaxed 14 defect structures with PBEsol, and then, with r²SCAN, the best at each charge that the defect held. A relaxation stops, often at its first step in the second functional, once it is predicted to gain under 4 meV more in the first or 8 meV in the second, and that gain is counted. One that runs out of steps may have up to 50 meV left. The size correction (after Kumagai and Oba) uses a static permittivity of 9.3 to 10.1 by axis.", "An electron that might trap itself beside it wasn't sought. Only the nearest neighbours are listed, so longer bonds may be left out. HSE06 often makes so wide a gap too narrow, by a few tenths of an eV or, in the widest, by over 2 eV, so levels may lie further from one edge or both than is given, and one just inside the true gap may be missed. The edges' error also passes into the formation energies of charged states, and of those with a shallow or localised carrier.", "The remaining notes are on the crystal's structure and ground state.", "The gap in r²SCAN is typically 20 to 30% too narrow, by our tests."], "caution": "Some of these results are doubtful; see the notes after them.", "structure": {"cell": {"a": 5.343, "b": 5.098, "c": 6.342, "beta": 90.25}, "sites": [["Zn", "2a", 0.0787, 0, 0.3721], ["Zn", "2a", 0.4106, 0.5009, 0.8788], ["Ge", "2a", 0.4245, 0.503, 0.3704], ["Si", "2a", 0.0742, -0.0011, 0.8786], ["N", "2a", 0.0573, 0.3423, 0.9035], ["N", "2a", 0.091, 0.4007, 0.3482], ["N", "2a", 0.3864, 0.8991, 0.8603], ["N", "2a", 0.4361, 0.8653, 0.3879]], "relaxed_in": "r²SCAN", "starting_structure": "a calculated one from the Materials Project"}, "values": {"host_band_gap_eV": 4.16, "stable_charges": [0], "transition_levels": [], "formation_energy_with_fermi_level_at_valence_band_top_eV": {"0": 0.16}, "formation_energy_with_fermi_level_in_mid_gap_eV": 0.16, "growth_for_these_energies": {"chemical_potentials_from_elements_at_0_K_eV": {"Ge": 0.0, "Si": -2.52}, "in_equilibrium_with": ["the phases into which the crystal would decompose, in its place", "elemental Ge", "elemental Zn", "solid ZnGeN₂ from the Materials Project", "solid ZnSiN₂ from the Materials Project"]}}, "ground_state": {"method": "r²SCAN", "program": "our DFT code", "energy_above_hull_meV_per_atom": 6, "magnetic_order": "none"}, "notes_on_the_results": {"notes": ["Aligned by the mean electrostatic potential, HSE06's valence-band top lies 0.68 eV below r²SCAN's, and its conduction-band bottom 0.26 eV above r²SCAN's, whose gap is 3.22 eV with the supercell's settings. Unless it is said below, a deep level stays put while those edges move, so its depth changes by that edge's shift.", "The defect is neutral at every Fermi level, with no level in the gap.", "At a charge of 0, it has 4 N at 1.86 Å, where Si had 4 N at 1.75 Å.", "By these energies the crystal can't form from N₂ at 1000 K and 1 bar (−1.03 eV for N), so, of the growths that its competing phases allow, the one that needs the least of that gas is taken, whether or not it is the best. These energies put the crystal 6 meV per atom above its competing phases of other formulas, which is within the functional's error, so it is taken as level with them, which narrows the chemical potentials' range or fixes them.", "With the Fermi level at the valence-band top, the formation energy is 1.86 eV at a charge of +2. By these runs that charge is never stable, and in a larger cell the defect may not keep it."], "on_the_method": {"known_error": "This sort of defect wasn't checked systematically, but donors' levels deeper than 0.1 eV were 0.4 eV from measured ones on average, and anion vacancies' 0.6 eV; formation energies were 0.5 eV off for Schottky and Frenkel pairs, nearly all in halides, and a like calculation of neutral oxygen vacancies was 0.8 eV off."}}, "run_times": {"this_property": ["Our DFT code, r²SCAN single point (16 atoms, 54 k-points): 17 s on 4 vCPUs (Intel Xeon Platinum 8259CL).", "Our DFT code, HSE06 single point with band energies (16 atoms, 36 k-points, bands at 3 k-points): 67 s on 16 vCPUs (Intel Xeon).", "Our DFT code, r²SCAN single point with band energies (16 atoms, 108 k-points, bands at 4 k-points): 25 s on 4 vCPUs (Intel Xeon 6975P-C).", "Our DFT code, r²SCAN DFPT Γ-point phonons, permittivity and Born charges with their ground state (16 atoms, 54 k-points, further k-points of its own for the field's response): 1.7 min on 4 vCPUs (Intel Xeon 6975P-C).", "pydefect, finite-size charge corrections, 16 runs: 2 to 3 s each on 4 vCPUs, summing to 38 s.", "Its runs, timed or not, include those on the perfect crystal, and any on an element, but not those behind its hull of competing phases."]}}